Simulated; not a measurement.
{"formula": "Sr2Ni3Si2", "space_group": "Pmma", "property": "relaxed structure and formation energy", "method": {"name": "r²SCAN", "program": "dft", "known_error": "On alloys and other crystals with few anions or none in our tests, it missed measured formation enthalpies by 0.05 eV per atom and volumes by 1.5% on average. Its competing phases and elements may have used any of our builds. Put on one zero, their energies agreed within 0.13 meV per atom in nine of ten, but about one magnetic run in fifty ended in another state."}, "notes": ["A learned potential took the relaxation's first steps, and DFT finished it. No distortion of lower symmetry was looked for, except any that an order of spins or orbitals brings, so the crystal may be unstable against one.", "The hull is built from a list of measured and predicted phases of these elements, in the same method. Most of those were relaxed by a learned potential and then loosely by DFT, which in a few left the potential's cell as it was.", "In our tests the cohesive energies of 22 transition metals missed by 0.4 eV per atom on average, and a compound carries its elements' errors in proportion.", "The states at the Fermi level are averaged over about 0.1 eV.", "A label such as Sr1 counts that element's sites, in the structure's order.", "The formation energy is relative to fcc Sr (ferromagnetic in r²SCAN, unlike the real metal; the moments lower that metal by about 8 meV per Sr atom), ferromagnetic fcc Ni and diamond Si.", "Our list of phases has no other structure of this formula, so none was compared."], "caution": "Some of these results are doubtful; see the notes after them.", "values": {"formation_energy_eV_per_atom": -0.464, "energy_above_hull_meV_per_atom": 63, "cohesive_energy_eV_per_atom": 4.3, "band_gap_eV": 0.0, "states_at_fermi_level_per_eV_per_atom": 0.62, "unenhanced_sommerfeld_coefficient_mJ_per_K2_per_mol_of_atoms": 1.46, "density_g_per_cm3": 5.09, "volume_Å3_per_atom": 18.98, "magnetic_order": "none", "list_of_orders": [{"order": "parallel spins", "energy_meV_per_magnetic_atom": -1.9}, {"order": "no moments", "energy_meV_per_magnetic_atom": 0}], "dimensions_of_bonding": 3, "is_polar": false, "nearest_neighbours_Å": {"Ni–Si": 2.25, "Sr–Ni": 2.88, "Sr–Si": 3.23}, "neighbours": {"Sr1": "6 Si (4 at 3.23 and 2 at 3.63 Å), 6 Ni (4 at 3.33 and 2 at 3.35 Å) and 6 Sr (4 at 3.82 and 2 at 3.94 Å)", "Sr2": "6 Ni (2 at 2.88, 2 at 3.02 and 2 at 3.22 Å), 5 Si (4 at 3.33 and 1 at 3.36 Å) and 4 Sr at 3.82 Å [1 more Si at 3.89 Å]", "Ni1": "4 Si (2 at 2.38 and 2 at 2.63 Å), 4 Ni at 2.58 Å and 4 Sr (2 at 3.22 and 2 at 3.35 Å)", "Ni2": "3 Si (1 at 2.25 and 2 at 2.32 Å), 3 Ni (1 at 2.46 and 2 at 2.58 Å) and 4 Sr (1 at 2.88, 1 at 3.02 and 2 at 3.33 Å) [1 more Ni at 3.30 Å]", "Si1": "6 Ni (4 at 2.32 and 2 at 2.63 Å) and 6 Sr (4 at 3.33 and 2 at 3.63 Å)", "Si2": "4 Ni (2 at 2.25 and 2 at 2.38 Å) and 5 Sr (4 at 3.23 and 1 at 3.36 Å) [1 more Sr at 3.89 Å]"}, "shortest_distances_of_other_pairs_Å": {"Si–Si": 3.94}, "lowest_mixture_of_other_formulas": [{"formula": "SrNi2Si", "space_group": "Pmmn", "share_of_atoms": 0.571, "formation_energy_eV_per_atom": -0.507, "structure_is_from": "OQMD"}, {"formula": "SrNiSi", "space_group": "P2_13", "share_of_atoms": 0.429, "formation_energy_eV_per_atom": -0.552, "structure_is_by_analogy": true}], "energy_above_that_mixture_meV_per_atom": 63}, "structure": {"cell": {"a": 9.315, "b": 3.935, "c": 7.251}, "sites": [["Sr", "2a", 0, 0, 0], ["Sr", "2f", 0.25, 0.5, 0.3165], ["Ni", "2e", 0.25, 0, 0.6682], ["Ni", "4j", 0.0727, 0.5, 0.6414], ["Si", "2c", 0, 0, 0.5], ["Si", "2f", 0.25, 0.5, 0.853]], "relaxed_in": "r²SCAN", "before_relaxation": {"source": "a calculated one, made by putting other elements into a structure from the Materials Project or the Crystallography Open Database and relaxing it with the learned potential PET-OMat", "space_group": "Pmma", "cell": {"a": 9.456, "b": 3.931, "c": 7.275}, "sites": [["Sr", "2a", 0, 0, 0], ["Sr", "2f", 0.25, 0.5, 0.3184], ["Ni", "2e", 0.25, 0, 0.6736], ["Ni", "4j", 0.0722, 0.5, 0.6449], ["Si", "2c", 0, 0, 0.5], ["Si", "2f", 0.25, 0.5, 0.8556]]}}, "notes_on_the_results": {"notes": ["This is the lowest state found from eight collinear starts. The list's distances and energies, per magnetic atom, are from rougher runs with fewer k-points, on the structure relaxed from parallel spins. With the two compared states relaxed and with the full k-points, the lowest of them loses its moments. The atoms that count as magnetic here are 1/3 of the Ni."]}, "run_times": {"relaxation_and_ground_state": ["The learned potential PET-OMat, first guess at the structure, which DFT may not use (14 atoms): 11 s on 4 vCPUs (Intel Xeon).", "r²SCAN single point, 10 runs (14 atoms): from 16 s (36 k-points, spin-polarised) to 2.0 min (360 k-points, spin-polarised) on 4 vCPUs, summing to 8.4 min.", "r²SCAN single point, 5 runs: from 10 s (14 atoms, 360 k-points) to 26 s (28 atoms, 72 k-points, spin-polarised, light settings) on 16 vCPUs (AMD EPYC), summing to 95 s.", "r²SCAN relaxation, 2 runs (14 atoms): 16 s (144 k-points, 5 steps) and 35 s (360 k-points, 4 steps) on 16 vCPUs (AMD EPYC).", "r²SCAN single point with band energies (14 atoms, 168 k-points, bands at 186 k-points): 3 s on one H100 GPU.", "Together these used 73 vCPU-minutes and 3 s of an H100."]}}